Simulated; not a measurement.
{"formula": "Rb3ScSb2Se6", "space_group": "C2/m", "property": "orbital make-up of the electronic states", "method": {"name": "r²SCAN+rVV10, with Löwdin's projections of the states", "program": "our DFT code", "known_error": "In our tests on 61 crystals, our DFT code and VASP agreed within 0.05 eV on a centre and 1 point on a share nine times in ten, but another choice of orbitals often changes a share by 10 to 60% of itself, and typically moves a centre by 0.1 eV, or by 0.3 for an early metal's d and 0.7 for a metal's p."}, "notes": ["Our DFT code projects the states on free atoms' orbitals, made orthogonal by Löwdin's method, and our own script averages over energy, so counts and shares are approximate.", "A shell's centre is the mean energy of the middle 80% of its filled states, over all its element's atoms, and its marks are the means around their 10% and 90% points. Its count includes its share of the bonds, so a formally empty shell has one too.", "Energies are from the valence-band top, and states are counted down to −17 eV. A shell may have gaps between its marks, so its centre is a mean and needn't be a level. Weight in a distant band can pull a mark far out, and the centre too.", "The shares of the highest filled and the lowest empty state are means over any states that are degenerate with them. Those within 0.3 eV can differ, since a flatter band nearby can outweigh that state.", "The rest of the states lies in shells that aren't named, such as most elements' outer s, or in no orbital, as between the atoms. Most metals' empty p shells aren't projected on, so their neighbours' counts and shares take in part of that weight.", "The d shell of Sc is wide enough to take in part of the neighbours' states, so its weight in the filled states can be too high.", "These states are calculated without spin–orbit coupling, which would split Rb 4p, Sb 5p and Se 4p.", "The remaining notes are on the crystal's structure and ground state.", "The gap in r²SCAN+rVV10 is typically 20 to 30% too narrow, by our tests."], "structure": {"cell": {"a": 7.195, "b": 12.463, "c": 8.206, "beta": 107.01}, "sites": [["Rb", "2a", 0, 0, 0], ["Rb", "4g", 0, 0.3284, 0], ["Sc", "2d", 0, 0.5, 0.5], ["Sb", "4h", 0, 0.1662, 0.5], ["Se", "4i", 0.2462, 0, 0.6956], ["Se", "8j", 0.2241, 0.3403, 0.6935]], "relaxed_in": "r²SCAN+rVV10", "starting_structure": "a calculated one from the Alexandria database"}, "values": {"filled_shells": {"Rb 4p": {"electrons_per_atom": 6.0, "centre_eV": -11.29, "lower_mark_eV": -11.7, "upper_mark_eV": -11.1}, "Sc 3d": {"electrons_per_atom": 1.6, "centre_eV": null, "lower_mark_eV": null, "upper_mark_eV": -0.7}, "Sb 5s": {"electrons_per_atom": 1.9, "centre_eV": -8.02, "lower_mark_eV": -12.2, "upper_mark_eV": -0.5}, "Sb 5p": {"electrons_per_atom": 2.4, "centre_eV": null, "lower_mark_eV": null, "upper_mark_eV": -2.5}, "Se 4p": {"electrons_per_atom": 4.8, "centre_eV": -2.23, "lower_mark_eV": -4.4, "upper_mark_eV": -0.9}}, "shares_within_0.3_eV_of_the_valence_band_top_percent": {"Se 4p": 75, "Sb 5s": 17, "Sc 3d": 3, "Sb 5p": 1, "the rest": 4}, "shares_within_0.3_eV_of_the_conduction_band_bottom_percent": {"Sb 5p": 57, "Se 4p": 21, "Sc 3d": 3, "the rest": 19}, "shares_of_the_highest_filled_state_percent": {"Se 4p": 79, "Sb 5s": 18, "the rest": 3}, "shares_of_the_lowest_empty_state_percent": {"Sb 5p": 58, "Se 4p": 19, "the rest": 23}}, "ground_state": {"method": "r²SCAN+rVV10", "program": "our DFT code", "energy_above_hull_meV_per_atom": 25, "magnetic_order": "none"}, "notes_on_the_results": {"notes": ["Part of Sc 3d lies far down, among the s bands, which pull its lower mark down to −8.4 eV, and can pull its centre too, which comes out at −2.26 eV, so neither is given as a value.", "Part of Sb 5p lies far down, among the s bands, which pull its lower mark down to −10.7 eV, and can pull its centre too, which comes out at −4.16 eV, so neither is given as a value.", "The highest energy at which Rb 4p holds most of the states is −10.88 eV, and the next band begins 1.45 eV above that."]}, "run_times": {"this_property": ["Our DFT code, r²SCAN+rVV10 single point with density of states (12 atoms, 4×4×4 k-mesh, 567-point k-mesh for the density of states): 82 s on 16 vCPUs (Intel Xeon)."]}}